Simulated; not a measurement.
{"formula": "Sr3Ta2O8", "space_group": "C2/c", "property": "infrared spectrum", "method": {"name": "r²SCAN, from the harmonic vibrations at Γ and the Born charges", "program": "dft", "known_error": "In our tests of r²SCAN on 200 measured infrared and Raman lines of 41 crystals, half of the frequencies were within 1.6% and nine in ten within 7%, soft ones worst, but no intensity was compared with a measurement."}, "notes": ["By symmetry, the optical modes are 19Ag + 20Bg, seen in Raman spectra alone; and 18Au + 18Bu, seen in infrared spectra alone.", "Only a few kinds of bond are examined in naming a mode's motion, so it may also stretch others.", "The lines are at their harmonic, transverse frequencies. Stability away from Γ wasn't calculated. Intensities are areas, averaged over directions and for a mole of the formula as it's written. A relative one has the largest as 100, and is null where symmetry forbids the line. Brackets give the direction of the field that is absorbed. Only the main shares of the kinetic energy are given.", "The values leave out spin–orbit coupling.", "The remaining notes are on the crystal's structure and ground state.", "In a wide-gap oxide of Ti, V, Nb, Ta, Mo or W, the gap in r²SCAN is typically 0 to 15% below the measured edge of absorption, by our tests."], "caution": "The crystal's structure or ground state is in some doubt; see the notes after the results.", "values": {"infrared_active_lines": 36, "strongest_line_cm-1": 286, "its_intensity_km_per_mol": 1287, "total_intensity_km_per_mol": 9470, "highest_polar_longitudinal_frequency_cm-1": 778, "lines": [{"frequency_cm-1": 74, "symmetry": "Bu (⊥ b)", "relative_intensity": 0, "raman_active": false, "kinetic_energy": "Ta 54%, Sr 30%, O 17%"}, {"frequency_cm-1": 75, "symmetry": "Bg", "relative_intensity": null, "raman_active": true, "kinetic_energy": "Sr 64%, Ta 19%, O 18%"}, {"frequency_cm-1": 81, "symmetry": "Bg", "relative_intensity": null, "raman_active": true, "kinetic_energy": "Ta 70%, Sr 18%"}, {"frequency_cm-1": 93, "symmetry": "Au (∥ b)", "relative_intensity": 0, "raman_active": false, "kinetic_energy": "Ta 59%, Sr 31%"}, {"frequency_cm-1": 101, "symmetry": "Ag", "relative_intensity": null, "raman_active": true, "kinetic_energy": "Sr 57%, Ta 35%"}, {"frequency_cm-1": 107, "symmetry": "Bg", "relative_intensity": null, "raman_active": true, "kinetic_energy": "Sr 65%, Ta 29%"}, {"frequency_cm-1": 113, "symmetry": "Bu (⊥ b)", "relative_intensity": 3, "raman_active": false, "kinetic_energy": "Sr 87%"}, {"frequency_cm-1": 116, "symmetry": "Ag", "relative_intensity": null, "raman_active": true, "kinetic_energy": "Sr 60%, Ta 28%"}, {"frequency_cm-1": 120, "symmetry": "Ag", "relative_intensity": null, "raman_active": true, "kinetic_energy": "Sr 58%, Ta 24%, O 19%"}, {"frequency_cm-1": 120, "symmetry": "Bg", "relative_intensity": null, "raman_active": true, "kinetic_energy": "Sr 75%, Ta 16%"}, {"frequency_cm-1": 132, "symmetry": "Bu (⊥ b)", "relative_intensity": 4, "raman_active": false, "kinetic_energy": "Sr 74%, Ta 21%"}, {"frequency_cm-1": 135, "symmetry": "Au (∥ b)", "relative_intensity": 0, "raman_active": false, "kinetic_energy": "Sr 59%, Ta 34%"}, {"frequency_cm-1": 136, "symmetry": "Au (∥ b)", "relative_intensity": 2, "raman_active": false, "kinetic_energy": "Sr 82%"}, {"frequency_cm-1": 142, "symmetry": "Bg", "relative_intensity": null, "raman_active": true, "kinetic_energy": "Sr 52%, Ta 40%"}, {"frequency_cm-1": 149, "symmetry": "Ag", "relative_intensity": null, "raman_active": true, "kinetic_energy": "Sr 60%, Ta 34%"}, {"frequency_cm-1": 150, "symmetry": "Bu (⊥ b)", "relative_intensity": 3, "raman_active": false, "kinetic_energy": "Sr 59%, Ta 33%"}, {"frequency_cm-1": 162, "symmetry": "Ag", "relative_intensity": null, "raman_active": true, "kinetic_energy": "Ta 54%, Sr 34%"}, {"frequency_cm-1": 163, "symmetry": "Bu (⊥ b)", "relative_intensity": 13, "raman_active": false, "kinetic_energy": "Sr 67%, Ta 17%, O 16%"}, {"frequency_cm-1": 164, "symmetry": "Au (∥ b)", "relative_intensity": 0, "raman_active": false, "kinetic_energy": "Sr 45%, Ta 32%, O 24%"}, {"frequency_cm-1": 175, "symmetry": "Bg", "relative_intensity": null, "raman_active": true, "kinetic_energy": "Sr 69%, O 17%"}, {"frequency_cm-1": 178, "symmetry": "Au (∥ b)", "relative_intensity": 13, "raman_active": false, "kinetic_energy": "Sr 68%, Ta 24%"}, {"frequency_cm-1": 187, "symmetry": "Au (∥ b)", "relative_intensity": 4, "raman_active": false, "kinetic_energy": "Sr 55%, O 25%, Ta 19%"}, {"frequency_cm-1": 190, "symmetry": "Ag", "relative_intensity": null, "raman_active": true, "kinetic_energy": "Sr 54%, O 26%, Ta 20%"}, {"frequency_cm-1": 191, "symmetry": "Bg", "relative_intensity": null, "raman_active": true, "kinetic_energy": "Sr 71%, Ta 20%"}, {"frequency_cm-1": 194, "symmetry": "Bu (⊥ b)", "relative_intensity": 1, "raman_active": false, "kinetic_energy": "Sr 73%, O 18%"}, {"frequency_cm-1": 205, "symmetry": "Bg", "relative_intensity": null, "raman_active": true, "kinetic_energy": "Sr 45%, O 32%, Ta 23%"}, {"frequency_cm-1": 209, "symmetry": "Ag", "relative_intensity": null, "raman_active": true, "kinetic_energy": "O 69%, Sr 18%"}, {"frequency_cm-1": 219, "symmetry": "Ag", "relative_intensity": null, "raman_active": true, "kinetic_energy": "Ta 39%, O 34%, Sr 26%"}, {"frequency_cm-1": 239, "symmetry": "Bu (⊥ b)", "relative_intensity": 12, "raman_active": false, "kinetic_energy": "O 75%"}, {"frequency_cm-1": 247, "symmetry": "Bg", "relative_intensity": null, "raman_active": true, "kinetic_energy": "O 68%, Ta 21%"}, {"frequency_cm-1": 254, "symmetry": "Bg", "relative_intensity": null, "raman_active": true, "kinetic_energy": "O 74%"}, {"frequency_cm-1": 256, "symmetry": "Au (∥ b)", "relative_intensity": 4, "raman_active": false, "kinetic_energy": "O 73%, Ta 19%"}, {"frequency_cm-1": 262, "symmetry": "Ag", "relative_intensity": null, "raman_active": true, "kinetic_energy": "O 55%, Sr 28%, Ta 17%"}, {"frequency_cm-1": 267, "symmetry": "Bu (⊥ b)", "relative_intensity": 73, "raman_active": false, "kinetic_energy": "O 74%, Sr 16%"}, {"frequency_cm-1": 268, "symmetry": "Au (∥ b)", "relative_intensity": 0, "raman_active": false, "kinetic_energy": "O 89%"}, {"frequency_cm-1": 286, "symmetry": "Bg", "relative_intensity": null, "raman_active": true, "kinetic_energy": "O 88%"}, {"frequency_cm-1": 286, "symmetry": "Bu (⊥ b)", "relative_intensity": 100, "raman_active": false, "kinetic_energy": "O 88%"}, {"frequency_cm-1": 287, "symmetry": "Ag", "relative_intensity": null, "raman_active": true, "kinetic_energy": "O 92%"}, {"frequency_cm-1": 313, "symmetry": "Au (∥ b)", "relative_intensity": 6, "raman_active": false, "kinetic_energy": "O 95%"}, {"frequency_cm-1": 326, "symmetry": "Bu (⊥ b)", "relative_intensity": 7, "raman_active": false, "kinetic_energy": "O 96%"}, {"frequency_cm-1": 327, "symmetry": "Bg", "relative_intensity": null, "raman_active": true, "kinetic_energy": "O 93%"}, {"frequency_cm-1": 329, "symmetry": "Ag", "relative_intensity": null, "raman_active": true, "kinetic_energy": "O 95%"}, {"frequency_cm-1": 347, "symmetry": "Au (∥ b)", "relative_intensity": 0, "raman_active": false, "kinetic_energy": "O 92%"}, {"frequency_cm-1": 348, "symmetry": "Bu (⊥ b)", "relative_intensity": 4, "raman_active": false, "kinetic_energy": "O 97%"}, {"frequency_cm-1": 354, "symmetry": "Ag", "relative_intensity": null, "raman_active": true, "kinetic_energy": "O 96%"}, {"frequency_cm-1": 357, "symmetry": "Bg", "relative_intensity": null, "raman_active": true, "kinetic_energy": "O 96%"}, {"frequency_cm-1": 383, "symmetry": "Au (∥ b)", "relative_intensity": 51, "raman_active": false, "kinetic_energy": "O 85%"}, {"frequency_cm-1": 395, "symmetry": "Bu (⊥ b)", "relative_intensity": 26, "raman_active": false, "kinetic_energy": "O 95%"}, {"frequency_cm-1": 396, "symmetry": "Bu (⊥ b)", "relative_intensity": 49, "raman_active": false, "kinetic_energy": "O 93%", "motion": "stretches Ta–O"}, {"frequency_cm-1": 407, "symmetry": "Bg", "relative_intensity": null, "raman_active": true, "kinetic_energy": "O 93%"}, {"frequency_cm-1": 429, "symmetry": "Bu (⊥ b)", "relative_intensity": 14, "raman_active": false, "kinetic_energy": "O 94%"}, {"frequency_cm-1": 440, "symmetry": "Ag", "relative_intensity": null, "raman_active": true, "kinetic_energy": "O 91%"}, {"frequency_cm-1": 441, "symmetry": "Au (∥ b)", "relative_intensity": 54, "raman_active": false, "kinetic_energy": "O 92%"}, {"frequency_cm-1": 458, "symmetry": "Au (∥ b)", "relative_intensity": 0, "raman_active": false, "kinetic_energy": "O 99%", "motion": "stretches Ta–O"}, {"frequency_cm-1": 469, "symmetry": "Bg", "relative_intensity": null, "raman_active": true, "kinetic_energy": "O 97%", "motion": "stretches Ta–O"}, {"frequency_cm-1": 482, "symmetry": "Bg", "relative_intensity": null, "raman_active": true, "kinetic_energy": "O 94%", "motion": "stretches Ta–O"}, {"frequency_cm-1": 489, "symmetry": "Ag", "relative_intensity": null, "raman_active": true, "kinetic_energy": "O 99%", "motion": "stretches Ta–O"}, {"frequency_cm-1": 497, "symmetry": "Bu (⊥ b)", "relative_intensity": 32, "raman_active": false, "kinetic_energy": "O 98%", "motion": "stretches Ta–O"}, {"frequency_cm-1": 512, "symmetry": "Bg", "relative_intensity": null, "raman_active": true, "kinetic_energy": "O 97%", "motion": "stretches Ta–O"}, {"frequency_cm-1": 515, "symmetry": "Au (∥ b)", "relative_intensity": 4, "raman_active": false, "kinetic_energy": "O 97%", "motion": "stretches Ta–O"}, {"frequency_cm-1": 540, "symmetry": "Ag", "relative_intensity": null, "raman_active": true, "kinetic_energy": "O 100%", "motion": "stretches Ta–O"}, {"frequency_cm-1": 541, "symmetry": "Bu (⊥ b)", "relative_intensity": 76, "raman_active": false, "kinetic_energy": "O 91%", "motion": "stretches Ta–O"}, {"frequency_cm-1": 547, "symmetry": "Au (∥ b)", "relative_intensity": 39, "raman_active": false, "kinetic_energy": "O 95%", "motion": "stretches Ta–O"}, {"frequency_cm-1": 609, "symmetry": "Ag", "relative_intensity": null, "raman_active": true, "kinetic_energy": "O 93%", "motion": "stretches Ta–O"}, {"frequency_cm-1": 619, "symmetry": "Au (∥ b)", "relative_intensity": 1, "raman_active": false, "kinetic_energy": "O 98%", "motion": "stretches Ta–O"}, {"frequency_cm-1": 620, "symmetry": "Bg", "relative_intensity": null, "raman_active": true, "kinetic_energy": "O 98%", "motion": "stretches Ta–O"}, {"frequency_cm-1": 633, "symmetry": "Ag", "relative_intensity": null, "raman_active": true, "kinetic_energy": "O 98%", "motion": "stretches Ta–O"}, {"frequency_cm-1": 637, "symmetry": "Bu (⊥ b)", "relative_intensity": 65, "raman_active": false, "kinetic_energy": "O 91%", "motion": "stretches Ta–O"}, {"frequency_cm-1": 645, "symmetry": "Ag", "relative_intensity": null, "raman_active": true, "kinetic_energy": "O 98%", "motion": "stretches Ta–O"}, {"frequency_cm-1": 663, "symmetry": "Au (∥ b)", "relative_intensity": 56, "raman_active": false, "kinetic_energy": "O 91%", "motion": "stretches Ta–O"}, {"frequency_cm-1": 668, "symmetry": "Bg", "relative_intensity": null, "raman_active": true, "kinetic_energy": "O 92%", "motion": "stretches Ta–O"}, {"frequency_cm-1": 747, "symmetry": "Bu (⊥ b)", "relative_intensity": 10, "raman_active": false, "kinetic_energy": "O 100%", "motion": "stretches Ta–O"}, {"frequency_cm-1": 748, "symmetry": "Bg", "relative_intensity": null, "raman_active": true, "kinetic_energy": "O 98%", "motion": "stretches Ta–O"}, {"frequency_cm-1": 758, "symmetry": "Au (∥ b)", "relative_intensity": 9, "raman_active": false, "kinetic_energy": "O 98%", "motion": "stretches Ta–O"}, {"frequency_cm-1": 764, "symmetry": "Ag", "relative_intensity": null, "raman_active": true, "kinetic_energy": "O 97%", "motion": "stretches Ta–O"}]}, "structure": {"cell": {"a": 9.883, "b": 9.081, "c": 9.608, "beta": 112.71}, "sites": [["Sr", "4e", 0, 0.2392, 0.25], ["Sr", "8f", 0.1845, 0.0535, 0.0028], ["Ta", "8f", 0.0669, 0.3571, 0.6227], ["O", "8f", -0.0468, 0.4498, 0.0867], ["O", "8f", 0.0554, 0.1774, 0.521], ["O", "8f", 0.1199, 0.2914, 0.846], ["O", "8f", 0.231, 0.0882, 0.2969]], "relaxed_in": "r²SCAN", "starting_structure": "a calculated one from the Materials Project"}, "ground_state": {"method": "r²SCAN", "program": "dft", "energy_above_hull_meV_per_atom": 68, "magnetic_order": "none"}, "notes_on_the_results": {"notes": ["The Born charges, as means over directions and each element's atoms, are 2.54 for Sr, 4.89 for Ta and −2.17 for O. A line's dipole needn't follow from the mean Born charges, since their principal values run from −3.61 to −1.15 for O.", "The remaining notes are on the crystal's structure and ground state.", "The crystal's relaxation moved far from the starting structure."]}, "run_times": {"this_property": ["r²SCAN DFPT Γ-point phonons, permittivity and Born charges with their ground state (26 atoms, 30 k-points, further k-points of its own for the field's response): 53 s on 16 vCPUs (AMD EPYC)."]}}